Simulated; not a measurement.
{"formula": "Rb3AlH6", "space_group": "Fm-3m", "property": "band gap", "method": {"name": "HSE06, without phonons or spin–orbit coupling, but for the values that name the coupling", "program": "dft", "known_error": "In our tests on 150 semiconductors to which it gave 1 to 4 eV, HSE06 missed the measured gap by 0.3 eV on average, and was up to about 1 eV too narrow in ionic ones."}, "notes": ["HSE06's band edges were sought on its k-mesh, at points where the ground state's bands lie at or near their edges, and where its own levels pointed to a narrower gap. So a place that symmetry doesn't fix is usually taken from those bands, and is only rough.", "Coordinates of k are in the reciprocal axes of the conventional cell."], "caution": "The crystal's structure or ground state is in some doubt; see the notes after the results.", "structure": {"cell": {"a": 8.805}, "sites": [["Rb", "4a", 0, 0, 0], ["Rb", "8c", 0.25, 0.25, 0.25], ["Al", "4b", 0.5, 0.5, 0.5], ["H", "24e", 0.2995, 0, 0]], "relaxed_in": "r²SCAN", "starting_structure": "a calculated one from the Alexandria database"}, "values": {"band_gap_eV": 3.77, "gap_type": "indirect", "valence_top_at": "near k = (0.57, 0.57, 0)", "conduction_bottom_at": "Γ", "least_direct_gap_eV": 4.17, "least_direct_gap_at": "X", "band_gap_with_spin_orbit_eV": 3.77}, "ground_state": {"method": "r²SCAN", "program": "dft", "energy_above_hull_meV_per_atom": 10, "band_gap_eV": 3.3, "magnetic_order": "none"}, "notes_on_the_results": {"notes": ["Spin–orbit coupling doesn't change the gap in r²SCAN on this structure, and so is taken not to change HSE06's.", "The remaining notes are on the crystal's structure and ground state.", "Learned potentials relaxed some other structures of this formula and put them higher, and DFT didn't calculate them, so one may still be lower."]}, "run_times": {"this_property": ["HSE06 single point with band energies (10 atoms, 3×3×3 k-mesh, bands at 4 k-points): 8 s on 16 vCPUs (Intel Xeon).", "r²SCAN+SOC single point with band energies (10 atoms, 4×4×4 k-mesh, with a search for the band edges over many further k-points): 5 s on 16 vCPUs (Intel Xeon).", "Together these used 3.5 vCPU-minutes.", "Of these, the runs added for a study of the band edges with spin–orbit coupling (methods run: r²SCAN+SOC) used 80 vCPU-seconds.", "A calculation may also rest on runs that weren't added for it."]}}